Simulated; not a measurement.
{"formula": "Sr2IrAgN", "space_group": "P4/mmm", "property": "electric field gradients and quadrupole couplings", "method": {"name": "r²SCAN", "program": "dft", "known_error": "These runs use's own PAW data, which differ from the ground state's."}, "notes": ["The gradients are for atoms at rest. Vzz is the tensor's principal value of largest size. A coupling is the size of eQVzz/h, for the isotope's tabulated quadrupole moment Q (Stone, IAEA, INDC(NDS)-0833, 2021).", "Spin–orbit coupling is left out, which can move the gradients at and beside Ir. In our tests it moved some heavy elements' by next to nothing, and Bi's in Bi₂Se₃ by over half."], "caution": "Some of these results are doubtful; see the notes after them.", "structure": {"cell": {"a": 5.441, "c": 3.77}, "sites": [["Sr", "2e", 0, 0.5, 0.5], ["Ir", "1a", 0, 0, 0], ["Ag", "1c", 0.5, 0.5, 0], ["N", "1b", 0, 0, 0.5]], "relaxed_in": "r²SCAN", "starting_structure": "a calculated one from the Open Quantum Materials Database"}, "values": {"sites": {"Sr": {"Vzz_1e21_V_per_m2": -9.2, "asymmetry": 0.26, "isotope": "87Sr", "quadrupole_coupling_size_MHz": 67.8, "highest_NQR_line_MHz": 11.2}, "Ir": {"Vzz_1e21_V_per_m2": -53.6, "asymmetry": 0.0, "Vzz_axis": "along c (towards a neighbouring N)", "isotope": "191Ir", "quadrupole_coupling_size_MHz": 1058, "highest_NQR_line_MHz": 529}, "Ag": {"Vzz_1e21_V_per_m2": -3.87, "asymmetry": 0.0}, "N": {"Vzz_1e21_V_per_m2": -4.17, "asymmetry": 0.0, "isotope": "14N", "quadrupole_coupling_size_MHz": 2.06, "highest_NQR_line_MHz": 1.54}}}, "ground_state": {"method": "r²SCAN", "program": "dft", "energy_above_hull_meV_per_atom": 0, "magnetic_order": "none"}, "notes_on_the_results": {"notes": ["By Löwdin's projections in the DFT code, Ir's d orbitals hold 7.76 electrons, and dxy + dx²−y² − (dxz + dyz)/2 − dz² is +0.91, with z along the axis of Vzz. These counts move charge from anions to cations, so they compare only between sites with like neighbours, and to about 0.03 electron. A positive imbalance makes Vzz more positive, but uneven p orbitals, which aren't counted, often outweigh it.", "The gradient at Ir is less sure than the known error says.", "At Sr, Ag and N, a coarser mesh of k-points may change the gradient by up to a quarter, or by 0.04 × 10²¹ V/m² where it is small."]}, "run_times": {"this_property": ["r²SCAN single point with electric field gradients (5 atoms, 3,564 k-points): 86 s on 4 vCPUs (Intel Xeon).", "r²SCAN single point with electric field gradients on a coarser k-mesh as a check (5 atoms, 1,584 k-points): 32 s on 4 vCPUs (Intel Xeon).", "r²SCAN single point (5 atoms, 784 k-points): 14 s on 4 vCPUs (AMD EPYC).", "Together these used 8.8 vCPU-minutes."]}}